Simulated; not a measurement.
{"property": "adsorption energy", "adsorbate": "O2", "adsorbate_name": "oxygen", "adsorbate_formula": "O2", "surface": "bare NiAl(110)", "series": ["Adsorption of light diatomic gases on bare NiAl(110), changing the molecule", "Adsorption of oxidants on bare NiAl(110), changing the oxidant", "Adsorption of O2 on bare silicides and aluminides, changing the compound"], "definition": "The energy of the slab with one adsorbate, less those of the relaxed clean slab and the free adsorbate, so that a negative one means binding. It has no zero-point, thermal or spin–orbit term.", "method": "Plane-wave PAW DFT, with a dipole correction and Gaussian smearing of 0.2 eV, extrapolated to none. r²SCAN+rVV10 relaxed the slabs at a cutoff of 570 eV with a shifted 2×2 mesh, and their energies are single points with a Γ-centred 3×3 mesh. rev-vdW-DF2, vdW-DF2 and RPBE each relaxed the lowest structure and its references again, with no search of its own (so a looser form may be lower in it) and with the slab scaled to its own lattice, at 510 eV (570 for vdW-DF2). The free adsorbate is in a box, at Γ with 0.01 eV of smearing. The DFT code's cutoffs are the middle of a smooth edge, and its single points have its search for lower electronic states. The slab's runs have no spin, and that with the adsorbate was tested for a magnetic state.", "slab": "The slab was cut from the bulk crystal, with 4 atomic layers. The lowest 2 are held at the bulk's places. Its cell has 32 Ni and 32 Al, and one adsorbate on one side, which is 1.08 per nm².", "search": "The learned potential PET-MAD with D3 and another learned potential proposed poses from 208 starts and 24 further moves. DFT took a few steps in 11 trials, and went on to relax 5. The search was for the whole molecule, and didn't look for its reactions, whose products may lie much lower. Starts were put in contact, so a barrier may lie between the gas and a structure here.", "known_errors": "Against 21 measured energies of atoms, CH₃, CO and NO on late transition metals, most at a higher coverage than ours, r²SCAN+rVV10 failed our check. It missed them by 0.55 eV on average (23% of their mean), always binding too strongly, and changes between like cases by 0.14 eV (38%). The other methods' errors in the energies were 20% in rev-vdW-DF2, 8% in vdW-DF2 and 8% in RPBE. For CO and NO alone r²SCAN+rVV10's error was 51%, and it put CO on another site on 4 of 5 metals where it is measured on top. Against the RPA on its own structures, on Cu, Ru, Mo and TiN, r²SCAN+rVV10 bound molecules more strongly by 0.42 eV on average (44%, in 38 cases), and atoms and radicals by 0.45 eV (12%, in 17). rev-vdW-DF2 did so by 21% and 13%. In 70 random cases, two searches that were at least as thorough as this one differed by over 0.05 eV in five (by up to 1.2 eV, or about 50%), and in a sixth only one of them found a minimum with the molecule whole. So a lower structure is missed in a few per cent or more. In 25 cases, 1.3 to 2 times the area moved the energy by 0.02 eV on average (1%), and 0.19 at most. On ten metallic faces two more held layers moved CO's and O's energies by 0.06 eV on average (2%), and by 0.13 at most.", "outcome": "No start stayed whole when DFT relaxed it, even one that began with no bond to the surface, so there is no value for the whole adsorbate. The rest is for the lowest product of those starts or of the same at other sites, which needn't be the lowest that there is.", "energy_of_that_product_eV": {"r²SCAN+rVV10": -6.64, "rev-vdW-DF2": -6.51, "vdW-DF2": -6.86, "RPBE": -5.61}, "agreement": "The 4 functionals agree on the sign. They span 1.25 eV, or 19% of r²SCAN+rVV10's value.", "in_r²SCAN+rVV10": {"geometry": {"about": "A bond here is a distance within 0.4 Å of the sum of two covalent radii, or 0.3 Å with H.", "binding": "It is split into 2 × O (bonded to the surface's Al and Ni). Within the adsorbate 1 O–O bond opened.", "bonds_to_the_surface": {"adsorbate O to surface Al": {"ang": [1.8, 1.8, 1.8, 1.8], "bond_index_ICOBI": [0.61, 0.61, 0.6, 0.6]}, "adsorbate O to surface Ni": {"ang": [1.96, 1.96], "bond_index_ICOBI": [0.25, 0.25]}}, "height_of_its_lowest_O_over_the_outermost_Al_and_Ni_ang": 1.09, "largest_move_in_the_slab_but_for_H_ang": {"Ni": 0.14}, "shortest_distance_to_its_periodic_images_ang": 5.97}, "rVV10's_term_within_the_whole_eV": -0.14, "bader_charges_e": {"net_on_the_adsorbate's_atoms": -3.15, "at_its_closest_bonds_before_and_after": {"surface Al": [1.51, 1.95], "adsorbate O": [0.0, -1.57], "surface Ni": [-1.81, -1.25]}}, "dipole_of_the_free_adsorbate_debye": 0.0, "work_function_clean_and_covered_eV": [4.87, 5.0], "d_band_centre_of_the_clean_site_from_the_fermi_level_eV": {"Ni": -1.65}, "moments_muB": {"free_adsorbate": 2.0, "clean_slab": 0.0, "slab_with_the_adsorbate": 0.0, "of_which_on_the_adsorbate_by_hirshfeld": 0.0}, "other_relaxed_structures": [{"binding": "It is split into 2 × O (bonded to the surface's Al and Ni). Within the adsorbate 1 O–O bond opened.", "energy_from_the_same_zero_eV": -5.91}], "structure": {"about": "In Å, from the slab's nearest atom, with z along the outward normal.", "cell_ang": [[11.43, 0.0, 0.0], [-5.715, 8.082, 0.0], [0.0, 0.0, 23.0]], "adsorbate": ["O 1.40 0.66 0.92", "O -1.46 3.50 0.92"], "nearest_atoms_of_the_slab": ["Al 0.00 0.00 0.00", "Al -0.06 4.15 0.00", "Al 2.83 0.06 0.01", "Al -2.89 4.09 0.01", "Ni 1.44 2.21 -0.28", "Ni -1.50 1.95 -0.28", "Ni 1.43 -2.05 -0.32", "Ni -1.49 6.21 -0.32", "Ni 1.41 0.04 -2.21", "Ni -1.47 4.11 -2.21", "Ni 4.31 2.09 -0.32", "Ni -4.37 2.06 -0.32", "Al -0.03 2.08 -2.18", "Al 2.83 2.09 -2.20", "Al -2.89 2.07 -2.20"]}}, "as_the_other_functionals_relaxed_it": {"rev-vdW-DF2": {"lattice_longer_by_percent": 0.8, "bond_from_its_O_to_Al_ang": 1.81}, "vdW-DF2": {"lattice_longer_by_percent": 2.8, "bond_from_its_O_to_Al_ang": 1.81}, "RPBE": {"lattice_longer_by_percent": 2.1, "bond_from_its_O_to_Al_ang": 1.83}}, "orbital_levels_from_the_vacuum_eV": {"about": "An empty level within 1.2 eV of the vacuum is left out.", "r²SCAN+rVV10": {"free_adsorbate": {"highest_filled": -7.38, "lowest_empty": -3.94}}}, "runs_below": "They are those on the slab with its adsorbate, and any that ran out of memory. The references' had like inputs, and are left out with their warnings. The first steps were stopped after six on purpose, which the DFT code can call a failure.", "run_times": ["relaxations with a learned potential, and not DFT (66 atoms): 20 s on one shared H100.", "search for poses with the learned potential PET-MAD-S 1.6.0 and D3 (66 atoms): 606 s on 16 vCPUs (AMD EPYC).", "r²SCAN+rVV10 first steps from several poses in the DFT code, 3 runs (66 atoms): 667 to 945 s each on 8 vCPUs (AMD EPYC).", "r²SCAN+rVV10 relaxation, 5 runs (66 atoms): 211 to 956 s each on 8 vCPUs (AMD EPYC).", "r²SCAN+rVV10 single point, 2 runs (66 atoms): 242 to 1,100 s each on 8 vCPUs (AMD EPYC).", "rev-vdW-DF2 relaxation (66 atoms): 49 s on 8 vCPUs (AMD EPYC).", "rev-vdW-DF2 single point (66 atoms): 58 s on 8 vCPUs (AMD EPYC).", "vdW-DF2 relaxation (66 atoms): 132 s on 8 vCPUs (AMD EPYC).", "vdW-DF2 single point (66 atoms): 75 s on 8 vCPUs (AMD EPYC).", "RPBE relaxation (66 atoms): 57 s on 8 vCPUs (AMD EPYC).", "RPBE single point (66 atoms): 62 s on 8 vCPUs (AMD EPYC)."]}